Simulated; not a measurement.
{"formula": "FePd6", "space_group": "C2/m", "property": "relaxed structure and formation energy", "method": {"name": "r²SCAN", "program": "dft", "known_error": "On magnetic metals in our tests, it missed measured formation enthalpies by 0.08 eV per atom and volumes by 2% on average. Its competing phases and elements may have used one too. Put on one zero, their energies agreed within 0.13 meV per atom in nine of ten, but about one magnetic run in fifty ended in another state."}, "notes": ["A learned potential took the relaxation's first steps, and DFT finished it. No distortion of lower symmetry was looked for, except any that an order of spins or orbitals brings, so the crystal may be unstable against one.", "The hull is built from a list of measured and predicted phases of these elements, in the same method. Most of those were relaxed by a learned potential and then loosely by DFT, which in a few left the potential's cell as it was.", "In our tests the cohesive energies of 22 transition metals missed by 0.4 eV per atom on average, and a compound carries its elements' errors in proportion.", "The states at the Fermi level are averaged over about 0.1 eV.", "A label such as Pd1 counts that element's sites, in the structure's order.", "The formation energy is relative to ferromagnetic bcc Fe and fcc Pd (ferromagnetic in r²SCAN, unlike the real metal; the moments lower it by about 10 meV per atom).", "Our list of phases has no other structure of this formula, so none was compared.", "r²SCAN puts the magnetic metals Cr, Fe and Co too low in energy beside many of their compounds, so one that has been made can seem unstable, most of all where that element is among its competing phases. In our tests, the formation energies of CoSb, Co₂P, Zr₂Co, HfCo₂, FeGe, FeSi and Cr₃Si lay about 0.1 to 0.2 eV per atom above measured ones, but those of Pt's alloys with Cr or Fe (CrPt₃, FePt, FePt₃ and Fe₃Pt) lay about as far below.", "r²SCAN can give a metal moments that are too large, or that the real one lacks, and can choose the wrong order."], "values": {"formation_energy_eV_per_atom": -0.111, "energy_above_hull_meV_per_atom": 10, "cohesive_energy_eV_per_atom": 4.29, "band_gap_eV": 0.0, "states_at_fermi_level_per_eV_per_atom": 0.74, "unenhanced_sommerfeld_coefficient_mJ_per_K2_per_mol_of_atoms": 1.75, "density_g_per_cm3": 11.26, "volume_Å3_per_atom": 14.63, "magnetic_order": "ferromagnetic", "kind_of_order_is_decided_in_this_method": true, "net_moment_μB_per_formula_unit": 5.41, "dimensions_of_bonding": 3, "is_polar": false, "nearest_neighbours_Å": {"Fe–Pd": 2.7, "Pd–Pd": 2.7}, "neighbours": {"Fe": "12 Pd at 2.70 to 2.75 Å [cuboctahedron]", "Pd1": "1 Fe at 2.70 Å and 11 Pd at 2.73 to 2.81 Å [cuboctahedron]", "Pd2": "9 Pd at 2.70 to 2.80 Å and 3 Fe (1 at 2.72 and 2 at 2.75 Å) [cuboctahedron]", "Pd3": "10 Pd at 2.70 to 2.81 Å and 2 Fe at 2.71 Å [cuboctahedron]"}, "shortest_distances_of_other_pairs_Å": {"Fe–Fe": 3.9}, "lowest_mixture_of_other_formulas": [{"formula": "FePd5", "space_group": "Cmmm", "share_of_atoms": 0.571, "formation_energy_eV_per_atom": -0.135, "structure_is_from": "Alexandria"}, {"formula": "FePd8", "space_group": "I4/mmm", "share_of_atoms": 0.429, "formation_energy_eV_per_atom": -0.104, "structure_is_from": "OQMD"}], "energy_above_that_mixture_meV_per_atom": 10}, "structure": {"cell": {"a": 8.673, "b": 3.897, "c": 6.121, "beta": 98.06}, "sites": [["Fe", "2a", 0, 0, 0], ["Pd", "4i", 0.1425, 0, 0.4214], ["Pd", "4i", 0.2847, 0, 0.8615], ["Pd", "4i", 0.4322, 0, 0.2803]], "relaxed_in": "r²SCAN", "before_relaxation": {"source": "a calculated one from the Alexandria database", "space_group": "R-3m", "cell": {"a": 4.412, "c": 18.915}, "sites": [["Fe", "3a", 0, 0, 0], ["Pd", "6c", 0, 0, 0.1396], ["Pd", "6c", 0, 0, 0.2882], ["Pd", "6c", 0, 0, 0.4296]]}}, "notes_on_the_results": {"notes": ["The crystal's relaxation began in space group R-3m with 7 atoms in the primitive cell, and didn't keep that symmetry."]}, "run_times": {"relaxation_and_ground_state": ["The learned potential PET-OMat, first guess at the structure, which DFT may not use (7 atoms): 15 s on 4 vCPUs (AMD EPYC).", "r²SCAN single point, 5 runs (7 atoms): from 8 s (500 k-points, light settings) to 23 s (864 k-points, spin-polarised) on 4 vCPUs (AMD EPYC), summing to 69 s.", "r²SCAN single point, 10 runs (spin-polarised): from 11 s (14 atoms, 392 k-points, light settings) to 2.1 min (28 atoms, 400 k-points, light settings) on 16 vCPUs (AMD EPYC), summing to 6.6 min.", "r²SCAN relaxation, 6 runs (spin-polarised): from 8 s (7 atoms, 392 k-points, 4 steps) to 5.0 min (28 atoms, 400 k-points, 11 steps) on 16 vCPUs (AMD EPYC), summing to 11 min.", "r²SCAN single point with band energies (7 atoms, 864 k-points, bands at 593 k-points, spin-polarised): 37 s on 16 vCPUs (AMD EPYC).", "Together these used 4.9 vCPU-hours."]}}